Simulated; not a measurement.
{"formula": "CsRb2Ag3Sb2", "space_group": "R-3m", "property": "Mössbauer parameters", "of": {"nucleus": "121Sb"}, "method": {"name": "r²SCAN+rVV10", "program": "dft", "known_error": "In our tests its isomer shifts missed 16 measured ones by 0.5 mm/s on average, and its quadrupole couplings missed 83 measured ones of various elements, three of them Sb's, by 10% in the median."}, "notes": ["The parameters are for atoms at rest. Velocities are for the γ ray of 37.13 keV. The coupling is eQVzz, for the ground level's tabulated quadrupole moment Q of −543 mb (Stone, IAEA, INDC(NDS)-0833, 2021).", "The isomer shift is against InSb, from the density at the nucleus by a straight line that is fitted to the measured shifts of 16 sites. In our tests that line put InSb itself at +0.47 mm/s, and not at zero. How well it ranks similar crystals hasn't been tested.", "Spin–orbit coupling is left out, which can move the gradients at and beside Sb. In our tests it moved some heavy elements' by next to nothing, and Bi's in Bi₂Se₃ by over half.", "The remaining notes are on the crystal's structure and ground state.", "The gap in r²SCAN+rVV10 is typically 20 to 30% too narrow, by our tests."], "values": {"sites": {"Sb": {"isomer_shift_mm_per_s": 0.9, "quadrupole_coupling_mm_per_s": -2.57, "Vzz_1e21_V_per_m2": 5.87, "asymmetry": 0, "Vzz_axis": "along c"}}}, "structure": {"cell": {"a": 6.372, "c": 22.941}, "sites": [["Cs", "3a", 0, 0, 0], ["Rb", "6c", 0, 0, 0.4139], ["Ag", "9d", 0.5, 0, 0.5], ["Sb", "6c", 0, 0, 0.2531]], "relaxed_in": "r²SCAN+rVV10", "starting_structure": "a calculated one from the Open Quantum Materials Database"}, "ground_state": {"method": "r²SCAN+rVV10", "program": "dft", "energy_above_hull_meV_per_atom": 0, "magnetic_order": "none"}, "notes_on_the_results": {"notes": ["By Löwdin's projections, Sb's valence shell holds 1.69 s and 4.26 p electrons, of which the p orbital along the axis of Vzz holds 1.37 electrons, and the two across it 1.44 each on average. These counts move charge from anions to cations, so they compare only between sites with like neighbours, and to about 0.03 electron. In our tests an imbalance of under 0.2 electron followed the gradient poorly. In a few test crystals an s electron was worth about −19 mm/s of shift, and a p electron +1."]}, "run_times": {"this_property": ["r²SCAN+rVV10 single point with electric field gradients (8 atoms, 196 k-points): 35 s on 4 vCPUs (Intel Xeon).", "r²SCAN+rVV10 single point (8 atoms, 196 k-points): 42 s on 4 vCPUs (Intel Xeon).", "Together these used 5.1 vCPU-minutes."]}}